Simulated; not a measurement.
{"film": "amorphous InGaZnO₄ of low density (5.53 g/cm³)", "defect": "an oxygen vacancy", "method": "Plane-wave PAW DFT in VASP 6.6.1, with the potentials In_d, Ga_d_GW, Zn, O and H, at 450 eV, in a periodic amorphous cell of about 72 metal atoms, made self-consistent at the one k-point (¼, ¼, ¼). Each run begins with a rough one in PBEsol, which in a charged cell gives a BRMIX warning, as it starts from neutral atoms. Every run is a single point at a structure that r²SCAN relaxed in our DFT code, in a cell that a learned potential had quenched. A defect's structure is a minimum from a search about one site. It needn't be the lowest there, nor its charge the stable one. The cell has one defect for about 100 O, and a uniform background cancels any charge. Its O are matched to the perfect film's by the least movement, which also names any vacant site, and a distance from the defect is from the nearest of that site and its H. r²SCAN and LAK are meta-GGAs, and HSE06 is a screened hybrid. A quadrupole coupling, as NMR sees it, is C_Q = eQV_zz/h, where V_zz is the largest principal value in size of the electric field gradient at the nucleus, with the atoms at rest and no spin. η is that tensor's asymmetry, from 0 to 1, and near 1 the sign of C_Q means little. Q is 2.85783 for ²H, −25.58 for ¹⁷O, 772 for ¹¹⁵In, 107 for ⁷¹Ga and 122 for ⁶⁷Zn, in mb (Pyykkö, Mol. Phys. 116, 1328, 2018), the last good to 8%. The cores are frozen, so their polarisation is left out. The atoms described are any H, any hydroxyl's O, the nearest metal to any H on metal and, where electrons are trapped, the nearby metal or pair of metals whose spheres gain most s electrons in r²SCAN. Beside an H, those must also match the metals that hold the electrons in our DFT code. If that leaves no O or no metal, the most changed one is added, which is that within 4 Å whose 1s level the defect moves most, up or down. In, Ga and Zn count as bonded to O within 2.65, 2.35 and 2.5 Å, and to H within 2.45, 2.2 and 2.25, and H to O within 1.3.", "film's_making": "The film is modelled by 8 cubic, periodic and stoichiometric cells of 168 atoms, with no surface and no hydrogen of their own. A learned potential cooled each from a melt, at 10 K/ps from 1,900 to 700 K, in a swollen box that it then released, which left it less dense, with wider voids. r²SCAN relaxed the cells to zero pressure, though a cube keeps a shear stress of about 1 GPa, and aged them: it put a vacancy (neutral, and +2) or a proton at each O, or a hydride beside each metal atom, relaxed, undid that and relaxed again, and kept any form that was over 0.04 eV lower with no O–O or metal–metal bond. A wider search can still find lower ones. A sputtered or ALD film isn't made so, and its structure may differ.", "known_errors": "Against PySCF's r²SCAN with all electrons in 11 small molecules, the gradients at In, Ga and Zn were on average 10 to 12% too small with the usual potentials, and 2 to 4% with semicore ones, which free the next s and p shells. With either they were about 4% too small at O, and 3% too large at H. In four cells of amorphous InGaZnO₄, semicore potentials raised In's by 10%, Ga's by 9% and Zn's by 4%. No value here is corrected for that. In five defects' cells with the usual potentials, a cutoff of 600 eV or four k-points moved an element's in r²SCAN by under 1% on average. No larger cell was tried, and no second code has repeated a film.", "lab_check": "Against seven measured couplings of Zn, Ga and O in crystalline oxides and hydroxides, r²SCAN's median miss was 20%, which misses our bar of 15%, LAK's 20% and HSE06's 18%. r²SCAN's were 20 to 26% too small at three Ga, 43% at the one Zn, and up to 17% too large at three O. With semicore potentials, which we tried afterwards, its median miss was 18%. We found none at In or H, or in a film.", "series": "Quadrupole couplings: oxygen vacancies in amorphous InGaZnO₄ of low density (5.53 g/cm³)", "cell": {"name": "cell 2, site 153", "atoms_with_no_defect": "In24 Ga24 Zn24 O96", "side_Å": 12.94, "film's_density_g/cm³": 5.53}, "charge": "0", "metals_about_the_vacant_site_in_the_perfect_film": "InGa2Zn", "atoms_within_4_Å_of_the_defect_or_described_below,_by_their_numbers_in_this_cell,_xyz_in_Å": "the vacant site: 0.00 0.00 0.00; Zn 58: -0.54 1.27 0.65; Ga 28: 1.65 0.06 0.56; Ga 31: -1.00 -1.92 0.89; O 133: 0.43 -2.33 -0.16; In 22: 0.46 -1.30 -1.99; O 136: 2.31 -0.23 -1.22; O 157: -2.44 -1.17 0.09; O 141: -0.60 -1.12 2.50; O 114: -0.24 3.04 -0.15; O 151: 2.25 1.47 1.70; O 125: 2.37 -1.46 1.58; O 123: -1.35 1.86 2.38; O 108: -0.61 -0.21 -3.37; Ga 39: -1.31 0.36 3.41; Ga 34: 1.12 3.30 -1.33; O 128: -3.38 1.68 -0.05; O 90: 0.89 2.38 -2.83; O 89: -1.52 -2.67 -2.35; Zn 66: 1.05 -1.49 3.47; Zn 50: -0.75 1.70 -3.51", "nuclei": [{"nucleus": "¹⁷O of atom 128", "is": "the most changed O within 4 Å", "neighbours_(and_how_many_O_each_metal_has)": "Ga at 1.83 Å (4 O), Ga at 1.88 Å (4 O), Zn at 2.07 Å (5 O)", "from_the_defect_Å": 3.77, "in_the_perfect_film": "Ga at 1.88 Å (4 O), Ga at 1.95 Å (4 O), Zn at 2.06 Å (4 O), Zn at 2.23 Å (5 O)", "moved_from_there_Å": 0.15, "in_the_perfect_film_in_r²SCAN": {"C_Q_MHz": 3.97, "η": 0.64}, "C_Q_MHz": {"r²SCAN": 4.95, "LAK": 4.71, "HSE06": 5.12}, "η": {"r²SCAN": 0.83, "LAK": 0.84, "HSE06": 0.81}}, {"nucleus": "⁶⁷Zn of atom 58", "is": "a metal with a share of the trapped electrons", "neighbours": "O at 1.96 and 2.01 Å; nearest metal Ga at 2.51 Å", "from_the_defect_Å": 1.53, "in_the_perfect_film": "O at 1.96, 1.96, 2.02 and 2.06 Å; nearest metal In at 3.14 Å", "moved_from_there_Å": 0.75, "s_electrons_gained_in_r²SCAN": 0.13, "in_the_perfect_film_in_r²SCAN": {"C_Q_MHz": -10.7, "η": 0.97}, "C_Q_MHz": {"r²SCAN": 33.9, "LAK": 35.0, "HSE06": 34.9}, "η": {"r²SCAN": 0.34, "LAK": 0.37, "HSE06": 0.39}}, {"nucleus": "⁷¹Ga of atom 28", "is": "a metal with a share of the trapped electrons", "neighbours": "O at 1.92, 1.92 and 1.96 Å; nearest metal Zn at 2.51 Å", "from_the_defect_Å": 1.74, "in_the_perfect_film": "O at 1.85, 1.87, 1.90 and 1.92 Å; nearest metal In at 3.09 Å", "moved_from_there_Å": 0.18, "s_electrons_gained_in_r²SCAN": 0.1, "in_the_perfect_film_in_r²SCAN": {"C_Q_MHz": -14.2, "η": 0.82}, "C_Q_MHz": {"r²SCAN": 16.3, "LAK": 16.8, "HSE06": 16.7}, "η": {"r²SCAN": 0.31, "LAK": 0.37, "HSE06": 0.29}}], "other_atoms_within_4_Å": {"columns": "the atom (and its neighbours), its distance from the defect in Å, C_Q in MHz in the perfect film in r²SCAN, the same here in r²SCAN, LAK and HSE06, and η here in r²SCAN", "rows": ["Ga 31 (4 O, was 5 O) 2.34 21.2 17.5 17.8 18.3 0.54", "O 133 (In2Ga) 2.38 5.19 5.83 5.50 6.08 0.30", "In 22 (5 O, was 6 O) 2.42 248 -240 -238 -256 0.69", "O 136 (InGa2) 2.62 5.81 6.10 5.75 6.32 0.53", "O 157 (InGaZn) 2.71 4.85 4.23 3.99 4.42 0.71", "O 141 (Ga2Zn) 2.80 5.05 4.98 4.73 5.17 0.39", "O 114 (InGaZn) 3.05 4.62 4.17 3.81 4.36 0.40", "O 151 (Ga2Zn) 3.18 5.48 5.28 4.92 5.51 0.76", "O 125 (In2GaZn) 3.20 4.08 4.08 3.88 4.24 0.79", "O 123 (InGaZn) 3.31 4.76 5.01 4.59 5.26 0.22", "O 108 (In2Zn) 3.43 4.65 5.04 4.60 5.33 0.70", "Ga 39 (4 O) 3.67 -18.6 -19.1 -19.1 -20.1 0.87", "Ga 34 (4 O) 3.74 21.2 21.0 21.1 22.0 0.73", "O 90 (GaZn2) 3.81 -3.75 -3.77 -3.48 -3.94 0.97", "O 89 (In4) 3.87 -2.95 -2.81 -2.67 -2.94 0.47", "Zn 66 (5 O) 3.92 33.3 30.5 31.1 31.2 0.76", "Zn 50 (4 O) 3.97 24.0 24.3 24.6 24.8 0.52"]}, "run_times": ["r²SCAN ground state, with core levels and field gradients, in VASP, 2 runs (167 to 168 atoms): 607 to 1,280 s each on 16 vCPUs (Intel Xeon).", "LAK ground state, with core levels and field gradients, in VASP (167 atoms): 1,083 s on 16 vCPUs (AMD EPYC).", "HSE06 ground state, with core levels and field gradients, in VASP (167 atoms): 3,381 s on 16 vCPUs (AMD EPYC)."]}